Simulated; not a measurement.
{"formula": "HfRu", "space_group": "Pm-3m", "property": "phonon-limited electrical resistivity", "method": {"name": "Harmonic phonons and their coupling to the electrons by linear response in PBEsol, with spin–orbit coupling, and then the Boltzmann equation, whose result our own script scales to the converged plasma energy", "program": "dft", "known_error": "In our tests on 16 heavy metals it gave 0.6 to 1.3 times the measured resistivities, and typically 0.85 times."}, "notes": ["The mesh of phonons stands for a supercell 14 Å wide. The electrons' smearing of 0.4 eV, with which the phonons were calculated, can hide a weak charge-density wave. For the sums over the Fermi surface, the phonons and their coupling were interpolated onto a much denser mesh.", "The wire is a square one along an edge of the cubic cell, whose walls scatter every electron diffusely. Wires in other directions may differ: in our two tests on cubic metals, they gave up to 7% more in NiAl, and about twice as much in ReO₃.", "In our tests on 19 superconductors, which were without spin–orbit coupling, λ in PBEsol missed the value inferred from experiment by a factor of 1.4 on average.", "It's in PBEsol since we don't run r²SCAN's linear response with spin–orbit coupling."], "caution": "Some of these results are doubtful; see the notes after them.", "values": {"resistivity_300K_microohm_cm": 5.8, "resistivity_rise_300K_percent_per_K": 0.37, "resistivity_77K_microohm_cm": 0.79, "resistivity_of_8nm_wire_along_best_of_three_axes_300K_microohm_cm": 36, "current_weighted_mean_free_path_300K_nm": 45, "drude_lifetime_300K_fs": 46, "electronic_thermal_conductivity_by_wiedemann_franz_300K_W_per_m_K": 130, "plasma_energy_eV": 4.3, "root_mean_square_fermi_speed_1e6_m_per_s": 0.77, "states_of_both_spins_at_fermi_level_per_eV_per_atom": 0.2, "electron_phonon_coupling_lambda": 0.12, "transport_electron_phonon_coupling": 0.12, "phonon_energy_below_which_half_of_the_transport_coupling_lies_meV": 21, "phonon_energy_below_which_half_of_the_resistivity_at_77K_lies_meV": 20}, "structure": {"cell": {"a": 3.231}, "sites": [["Hf", "1a", 0, 0, 0], ["Ru", "1b", 0.5, 0.5, 0.5]], "relaxed_in": "r²SCAN", "starting_structure": "a measured one from the Crystallography Open Database"}, "ground_state": {"method": "r²SCAN", "program": "dft", "energy_above_hull_meV_per_atom": 0, "magnetic_order": "none"}, "notes_on_the_results": {"notes": ["The values aren't for the structure given, but for the one to which it relaxes again in PBEsol without spin–orbit coupling, where its volume is 2.1% smaller.", "In μΩ cm, the resistivity is 1207 times the transport coupling, λ_tr, over the square of the plasma energy in eV, times 0.95 for how fully 300 K excites the phonons, and times 0.79 for the rest: the current favours the states that scatter least, and the bands change within kT of the Fermi level. The rise with temperature and the value at 77 K are by Ziman's formula, which at 77 K lay 10 to 80% above the full Boltzmann equation in our tests.", "The mean free path isn't scaled to the converged plasma energy, and its convergence with the mesh for the Fermi surface wasn't checked. With an eighth of the points on the mesh for the Fermi surface, the resistivity comes out within 1%, and the wire's differs by under 1%. The full mesh's density of states is within 3% of the converged one. The phonons' own mesh wasn't refined. At q = (0.5, 0, 0) and q = (0.5, 0.5, 0) in the reciprocal axes of the cell that is given, where a distortion would double the primitive cell, the phonons are merely interpolated, so an instability there could be missed."]}, "run_times": {"this_property": ["PBEsol single point (2 atoms, 256 k-points): 4 s on 4 vCPUs (AMD EPYC).", "PBEsol relaxation, 2 runs (2 atoms): 6 s (2,916 k-points, 5 steps) and 9 s (6,912 k-points, 3 steps) on 4 vCPUs (Intel Xeon).", "PBEsol+SOC DFPT electron–phonon coupling with its ground state, Boltzmann resistivity and Eliashberg equations (2 atoms, 1,458 k-points, 54-point q-mesh, 35,152-point fine k- and q-mesh): 18 min on 60 vCPUs (Intel Xeon).", "Together these used 18 vCPU-hours."]}}